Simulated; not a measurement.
{"material": "amorphous InGaZnO₄", "defect": "In vacancy", "method": "These results are calculated by density functional theory, in the hybrid HSE06 unless a key names another functional. The film is modelled by 6 periodic cells, with no surface, which were chosen from 8 for a low energy and a wide gap. First the learned potential PET-MAD-S 1.6 quenched them from the melt at about 60 K/ps, with springs to keep hot anions from pairing. r²SCAN then aged each by keeping whichever of over 100 local disturbances lowered it, and r²SCAN+rVV10 relaxed it to zero stress. Plain r²SCAN then relaxed its atoms once more. Each site is a random In atom of a cell. The film only relaxes about the defect, and isn't melted or annealed with it. The search can move the defect by a bond or more, and to another place at each charge. Our plane-wave PAW DFT code relaxed each charge at fixed volume and spin, first in r²SCAN (500 eV) from distorted starts and from the neighbouring charges' structures, and then in HSE06 (450 eV) from the best of those, at the k-point (¼, ¼, ¼), with Γ too for the band edges. Spin–orbit coupling and zero-point motion are left out. Charged cells have Kumagai and Oba's correction, and vertical levels that of Gake et al., both in our own code, with the film's dielectric constants from perturbation theory in r²SCAN, at Γ in one to three of its cells.", "known_error": "In our tests, mostly on vacancies, H and main-group guests in oxides and nitrides, a site's thermodynamic level in HSE06 moved by 0.05 eV in VASP at the same structures (root mean square), by 0.2 in a cell four times as large, and by 0.2 with 60% more starts, which moved a mean of six sites by 0.1. Most hardly moved, and a few by 1 eV or more. Those starts moved HSE06's vertical levels by 0.4 eV, and formation energies in both HSE06 and r²SCAN by 0.2, apart from two sites in Si₃N₄. Where we compared them, HSE06's gaps of such cells lay from about 1.5 eV under measured ones (SiO₂ and AlN) to about 1 over (Nb₂O₅), so whether a level near an edge is in a real film's gap isn't settled.", "check_against_measurements": "In HSE06, eleven vertical levels in amorphous oxides were 0.9 eV from measured absorption, photoemission and detrapping energies (root mean square), which misses our bar of 0.6, though an absorption also has the attraction that these leave out. The error in a change was 1.2 eV, against 2.1 for predicting none. HSE06's thermodynamic levels in two silicate glasses failed against redox potentials in melts: under 80% of pairs were in order, and changes were worse than predicting none. A melt compensates each charge and these cells don't, and the errors follow the defect's charge, by about 1 eV for each unit.", "definitions": "A level is the Fermi level at which two relaxed charges are equal in energy, whatever barrier lies between them. A vertical level keeps the atoms of its first charge, and has no attraction between electron and hole. Each method's edges are its own highest filled and lowest empty levels of the same cell with nothing added. They can be tail states, and they and the film's own traps can lie on the miscoordinated atoms that a fast quench leaves. U is the level at which a charge gains an electron less that at which it loses one. It is given only at sites where every carrier is on or beside the defect, so its mean needn't be the difference of the mean levels. A carrier counts as spread if under about half of it lies in a sphere of 15 atoms' volume. So small a cell can't hold a shallow, hydrogen-like state. A state with no unpaired electron is spin-restricted. Each method has its own state of each charge, which is the lowest that it found, except that one with a spread carrier has to be 0.7 eV lower to count, and one with a carrier trapped elsewhere 0.5 eV. Charges that weren't tried can be lower, as the film itself can trap further carriers. A bond is any contact within 0.45 Å of the covalent radii's sum that no third atom bridges at over 80°. Formation energies have the Fermi level at the method's own valence edge, and exchange atoms with tetragonal In. They leave out what the glass itself gained, where undoing the defect shows a gain. An atom's spin or share is that in its Voronoi cell.", "charges_tried": ["−1", "−2", "−3"], "site": "2 of 6", "place_angstrom": [2.47, 7.81, 7.76], "bonds_of_the_In_that_was_there_in_r2scan": "O at 2.04, O at 2.08, O at 2.11, O at 2.13, O at 2.33 Å", "the_host_cells_atoms_by_number_of_bonds_in_r2scan": {"Ga": {"4": 6, "5": 8, "6": 1}, "In": {"5": 10, "6": 5}, "O": {"3": 24, "4": 36}, "Zn": {"4": 9, "5": 6}}, "structure_before_relaxing_made_from_the_r2scan_host": {"lattice_angstrom": [[10.762, 0.066, 0.097], [0.063, 10.805, 0.177], [0.095, 0.18, 10.939]], "positions_angstrom": {"Ga1": [2.59, 1.94, 9.95], "Ga2": [9.46, 5.18, 1.3], "Ga3": [8.39, 5.13, 3.94], "Ga4": [1.26, 4.55, 8.1], "Ga5": [6.29, 9.72, 11.12], "Ga6": [4.01, 0.73, 1.12], "Ga7": [6.74, 2.55, 2.58], "Ga8": [10.68, 6.8, 5.81], "Ga9": [8.2, 8.57, 4.91], "Ga10": [0.87, 7.82, 10.65], "Ga11": [3.27, 10.95, 4.59], "Ga12": [10.82, 9.31, 8.26], "Ga13": [5.03, 8.96, 6.16], "Ga14": [10.84, 10.17, 5.41], "Ga15": [7.65, 3.0, 7.92], "In16": [9.28, 6.02, 9.02], "In17": [0.11, 2.49, 3.29], "In18": [4.53, 4.32, 8.61], "In19": [1.58, 4.73, 0.12], "In20": [3.79, 6.86, 1.08], "In21": [5.02, 1.25, 7.4], "In22": [6.45, 4.66, 0.59], "In23": [7.12, 6.26, 6.6], "In24": [5.58, 7.35, 9.18], "In25": [9.94, 1.98, 0.24], "In26": [10.5, 1.49, 8.12], "In27": [7.66, 9.73, 8.04], "In28": [9.11, 10.71, 2.88], "In29": [1.54, -0.77, 1.87], "O30": [0.79, 1.58, 9.8], "O31": [6.65, 2.2, 6.33], "O32": [8.01, 4.81, 7.81], "O33": [10.56, 5.55, 7.14], "O34": [3.7, 5.92, 4.23], "O35": [1.93, 3.27, 3.97], "O36": [2.5, 5.78, 7.56], "O37": [8.74, 2.41, 9.47], "O38": [5.19, 3.3, 3.35], "O39": [0.21, 6.23, 1.0], "O40": [3.24, 0.99, 2.78], "O41": [0.17, 4.73, 9.59], "O42": [0.91, 6.65, 4.17], "O43": [9.47, 10.35, 9.03], "O44": [1.7, 10.01, 4.28], "O45": [2.45, 6.85, 10.43], "O46": [6.78, 5.02, 4.88], "O47": [5.78, 6.3, 1.88], "O48": [5.98, 2.78, 8.81], "O49": [10.55, 3.63, 1.44], "O50": [3.52, 1.16, 5.84], "O51": [9.92, 0.97, 4.46], "O52": [4.34, 8.73, 8.19], "O53": [4.11, 3.74, 6.53], "O54": [4.89, 8.53, 10.82], "O55": [5.25, 6.01, 7.52], "O56": [10.02, 9.07, 4.0], "O57": [6.51, 7.97, 5.59], "O58": [0.98, 3.03, 7.03], "O59": [4.65, 9.75, 4.46], "O60": [8.87, 6.41, 2.65], "O61": [7.66, 8.47, 0.38], "O62": [3.41, 2.37, 0.53], "O63": [7.3, 1.08, 3.52], "O64": [8.87, 6.82, 5.34], "O65": [8.54, 0.46, 0.73], "O66": [9.07, 2.29, 6.86], "O67": [7.85, 4.05, 2.41], "O68": [2.81, 10.54, 0.41], "O69": [7.53, 7.61, 8.38], "O70": [5.66, 10.69, 1.51], "O71": [9.84, 4.11, 4.41], "O72": [6.04, 10.35, 6.89], "O73": [6.3, 2.59, 0.79], "O74": [10.92, 0.94, 1.97], "O75": [0.5, 8.24, 6.59], "O76": [1.64, 9.1, 9.21], "O77": [10.29, 7.79, 9.43], "O78": [2.63, 3.78, 9.35], "O79": [3.59, 0.92, 8.82], "O80": [8.37, 5.52, 10.86], "O81": [0.57, 10.71, 7.01], "O82": [2.87, 4.91, 1.76], "O83": [3.44, 7.96, 5.93], "O84": [5.09, 5.59, 10.27], "O85": [6.61, 10.75, 9.64], "O86": [8.71, 9.92, 6.14], "O87": [10.83, 8.96, 1.07], "O88": [7.55, 9.1, 3.23], "O89": [2.63, 8.15, 2.28], "Zn90": [9.31, 9.74, 10.92], "Zn91": [3.38, 3.04, 2.48], "Zn92": [2.5, 2.79, 5.85], "Zn93": [7.36, 7.53, 2.01], "Zn94": [2.01, 5.19, 3.55], "Zn95": [7.1, 1.61, 10.35], "Zn96": [2.75, 7.88, 4.16], "Zn97": [6.07, 10.35, 3.41], "Zn98": [5.56, 3.35, 5.28], "Zn99": [5.35, 5.39, 3.52], "Zn100": [10.04, 3.86, 6.28], "Zn101": [10.63, 7.55, 2.73], "Zn102": [8.13, 1.13, 5.47], "Zn103": [3.49, 9.87, 9.66], "Zn104": [3.84, 5.79, 6.11]}}, "gap_in_hse06_ev": 2.61, "gap_in_r2scan_ev": 1.39, "levels": [{"charges": "−1/−2", "above_valence_edge_in_hse06_ev": 2.49, "below_conduction_edge_in_hse06_ev": 0.12, "above_valence_edge_in_r2scan_ev": 1.16}, {"charges": "−2/−3", "above_valence_edge_in_hse06_ev": 1.76, "below_conduction_edge_in_hse06_ev": 0.85, "above_valence_edge_in_r2scan_ev": 0.99}, {"charges": "−1/−3", "above_valence_edge_in_hse06_ev": 2.13, "below_conduction_edge_in_hse06_ev": 0.49, "above_valence_edge_in_r2scan_ev": 1.08}], "vertical_levels": [{"from_charge": "−2", "to_charge": "−3", "above_valence_edge_in_hse06_ev": 3.16, "below_conduction_edge_in_hse06_ev": -0.55, "notes_on_hse06": ["Here it lies within the conduction band."]}, {"from_charge": "−3", "to_charge": "−2", "above_valence_edge_in_hse06_ev": 0.78, "below_conduction_edge_in_hse06_ev": 1.83}], "u_by_charge_in_hse06_ev": {"−2": -0.73}, "states_in_hse06": [{"charge": "−1", "unpaired_electrons": 0, "carriers": "on or beside the defect", "lowest_of_the_charges_tried_at_fermi_levels": "below 2.13 eV", "formation_energy_in_r2scan_ev": 6.42, "correction_included_in_hse06_ev": 0.4, "new_bonds_between_anions": ["O52–O83 at 1.44 Å"], "other_minima": [{"uncorrected_energy_over_this_in_hse06_ev": 1.32, "unpaired_electrons": 2}], "unpaired_electrons_tried_in_either_method": [0, 2], "starts": {"HSE06": 3, "r²SCAN": 15}, "largest_force_ev_per_angstrom": 0.015, "relaxed_positions_of_atoms_that_moved_over_0.15_angstrom": {"Ga5": [6.25, 9.72, 10.97], "Ga12": [11.04, 9.17, 8.2], "Ga13": [5.32, 9.14, 5.93], "In16": [9.36, 5.89, 9.04], "In29": [1.43, -0.85, 1.7], "O33": [10.7, 5.52, 7.11], "O34": [3.65, 6.31, 4.47], "O36": [2.72, 5.55, 7.72], "O38": [5.19, 3.49, 3.43], "O40": [3.48, 1.06, 2.9], "O43": [9.58, 10.26, 8.95], "O44": [1.75, 9.84, 4.21], "O50": [3.44, 0.96, 5.88], "O52": [4.1, 8.56, 8.13], "O53": [4.2, 3.36, 6.66], "O54": [4.83, 8.58, 10.6], "O57": [6.6, 7.96, 5.47], "O59": [4.63, 9.63, 4.31], "O75": [0.26, 8.34, 6.4], "O76": [1.5, 9.18, 9.46], "O77": [10.3, 7.67, 9.33], "O78": [2.61, 3.68, 9.48], "O83": [3.8, 8.4, 6.73], "O89": [2.66, 8.2, 2.12], "Zn96": [2.58, 7.96, 4.01], "Zn97": [6.07, 10.37, 3.26], "Zn98": [5.64, 3.48, 5.37], "Zn99": [5.26, 5.59, 3.64], "Zn103": [3.27, 9.84, 9.5], "Zn104": [3.67, 6.39, 6.39]}}, {"charge": "−2", "unpaired_electrons": 1, "carriers": "on or beside the defect", "formation_energy_in_r2scan_ev": 7.58, "correction_included_in_hse06_ev": 1.08, "atoms_with_most_spin": [{"atom": "O52", "spin": 0.63, "from_where_the_vacancy_was_made_angstrom": 2.2, "bonds": "Ga at 2.03, Zn at 2.07, In at 2.12 Å"}, {"atom": "O83", "spin": 0.28, "from_where_the_vacancy_was_made_angstrom": 2.0, "bonds": "Ga at 1.88, Zn at 1.94, Zn at 1.98 Å"}], "other_minima": [{"uncorrected_energy_over_this_in_hse06_ev": 0.33, "unpaired_electrons": 1}], "unpaired_electrons_tried_in_either_method": [1], "starts": {"HSE06": 3, "r²SCAN": 11}, "largest_force_ev_per_angstrom": 0.031, "relaxed_positions_of_atoms_that_moved_over_0.15_angstrom": {"Ga12": [11.04, 9.2, 8.2], "Ga13": [5.1, 9.1, 6.12], "In18": [4.38, 4.35, 8.57], "O34": [3.66, 6.02, 4.45], "O36": [2.71, 5.56, 7.78], "O43": [9.56, 10.26, 8.95], "O50": [3.39, 1.0, 5.9], "O52": [4.41, 8.8, 8.01], "O53": [4.18, 3.37, 6.67], "O75": [0.18, 8.36, 6.42], "O76": [1.57, 9.14, 9.4], "O78": [2.58, 3.67, 9.51], "O83": [3.44, 8.23, 6.05], "Zn98": [5.59, 3.49, 5.36], "Zn99": [5.26, 5.49, 3.6], "Zn103": [3.34, 9.81, 9.46], "Zn104": [3.64, 6.33, 6.38]}}, {"charge": "−3", "unpaired_electrons": 0, "lowest_of_the_charges_tried_at_fermi_levels": "above 2.13 eV", "formation_energy_in_r2scan_ev": 8.57, "correction_included_in_hse06_ev": 2.02, "unpaired_electrons_tried_in_either_method": [0], "starts": {"HSE06": 2, "r²SCAN": 8}, "largest_force_ev_per_angstrom": 0.012, "relaxed_positions_of_atoms_that_moved_over_0.15_angstrom": {"Ga1": [2.6, 1.81, 10.04], "Ga12": [11.05, 9.22, 8.18], "Ga13": [5.04, 9.11, 6.24], "In18": [4.37, 4.36, 8.58], "In21": [4.98, 1.4, 7.33], "O31": [6.72, 2.39, 6.28], "O32": [8.17, 4.82, 7.7], "O34": [3.67, 5.93, 4.51], "O36": [2.71, 5.56, 7.8], "O43": [9.55, 10.26, 8.92], "O50": [3.37, 1.0, 5.9], "O52": [4.73, 8.88, 8.13], "O53": [4.15, 3.37, 6.69], "O57": [6.55, 8.08, 5.7], "O72": [6.15, 10.6, 6.79], "O75": [0.18, 8.38, 6.39], "O78": [2.56, 3.67, 9.52], "O83": [3.37, 8.27, 5.97], "Zn98": [5.53, 3.55, 5.36], "Zn99": [5.24, 5.49, 3.6], "Zn103": [3.43, 9.8, 9.25], "Zn104": [3.62, 6.45, 6.43]}}]}